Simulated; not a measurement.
{"series": "Loss of OH from Ti(OH)ₙ as a radical, in the gas", "what_changes": "the number of ligands, n", "about": "These values are gathered from the members' own records, and the series may have further members that aren't given here. A pair of members is compared in the methods that have both. The methods disagree on it if two put it in opposite orders, each by more than any stated margin, and it's otherwise too close to tell if one is within that margin. Signs are counted likewise. A percentage is null where the mean size is within the margin. Agreement between methods doesn't show that they're right.", "quantities": [{"quantity": "the reaction's enthalpy at 298 K, in kJ/mol", "methods_and_checks": ["Single points, in Gaussian bases, on PBE0-D3(BJ) structures, with shared vibrational and spin–orbit terms. CCSD(T) is in a triple-zeta basis, with MP2's correction to quadruple zeta. A member may never have been made. The check that follows covers only the members that are marked as within it. On 30 measured transition metals' bond enthalpies (nearly all to F, Cl or methyl, and none of them to Zr or Hf), ωB97M-V is off by a mean of 18 kJ/mol (4.8%), and passes the marks that were set beforehand."], "members": [{"member": "Ti(OH)4", "ωB97M-V": 424.6, "PBE0-D3(BJ)": 427.0, "r²SCAN-D4": 453.9, "ωB97M(2)": 438.3, "CCSD(T)": 440.4}, {"member": "Ti(OH)3", "ωB97M-V": 490.8, "PBE0-D3(BJ)": 482.0, "r²SCAN-D4": 496.4, "ωB97M(2)": 494.8, "CCSD(T)": 503.2}, {"member": "Ti(OH)", "note": "In ωB97M-V the broken-symmetry doublet (a mixture of spins, with ⟨S²⟩ = 0.96 in ωB97M-V) of Ti(OH) is only 6 kJ/mol higher, which is too little to be sure of its spin. The methods disagree on the spin of Ti: the quintet is lower in r²SCAN-D4. Every value is for the triplet.", "ωB97M-V": 426.8, "PBE0-D3(BJ)": 459.4, "r²SCAN-D4": 491.8, "ωB97M(2)": 429.3, "CCSD(T)": 420.7}], "agreement": {"margin": 4.0, "all methods": {"on_each_member's_sign": {"agree": 3, "disagree": 0}, "on_each_pair's_order": {"agree": 2, "disagree": 1}}, "PBE0-D3(BJ) against ωB97M-V": {"on_each_member's_sign": {"agree": 3, "disagree": 0}, "on_each_pair's_order": {"agree": 2, "disagree": 0, "too_close_to_tell": 1}, "mean_difference": 8.73, "mean_absolute_difference_as_percent_of_the_mean_size": 3.3, "mean_absolute_difference_in_changes_between_members_as_percent_of_their_mean_size": 62.5}, "r²SCAN-D4 against ωB97M-V": {"on_each_member's_sign": {"agree": 3, "disagree": 0}, "on_each_pair's_order": {"agree": 2, "disagree": 0, "too_close_to_tell": 1}, "mean_difference": 33.3, "mean_absolute_difference_as_percent_of_the_mean_size": 7.4, "mean_absolute_difference_in_changes_between_members_as_percent_of_their_mean_size": 89.7}, "ωB97M(2) against ωB97M-V": {"on_each_member's_sign": {"agree": 3, "disagree": 0}, "on_each_pair's_order": {"agree": 2, "disagree": 0, "too_close_to_tell": 1}, "mean_difference": 6.73, "mean_absolute_difference_as_percent_of_the_mean_size": 1.5, "mean_absolute_difference_in_changes_between_members_as_percent_of_their_mean_size": 16.9}, "CCSD(T) against ωB97M-V": {"on_each_member's_sign": {"agree": 3, "disagree": 0}, "on_each_pair's_order": {"agree": 2, "disagree": 0, "too_close_to_tell": 1}, "mean_difference": 7.37, "mean_absolute_difference_as_percent_of_the_mean_size": 2.6, "mean_absolute_difference_in_changes_between_members_as_percent_of_their_mean_size": 33.1}}}, {"quantity": "the length of the bond that breaks, in Å", "methods_and_checks": ["Relaxed in PBE0-D3(BJ), in the DFT code. On 33 measured gas-phase bond lengths, PBE0-D3(BJ) is off by a mean of 0.009 Å (0.5%), and passes the marks that were set beforehand."], "members": [{"member": "Ti(OH)4", "PBE0-D3(BJ)": 1.802}, {"member": "Ti(OH)3", "PBE0-D3(BJ)": 1.805}, {"member": "Ti(OH)", "PBE0-D3(BJ)": 1.833}]}]}